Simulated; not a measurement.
{"formula": "Hf3N4", "space_group": "C2/m", "property": "point defect", "of": {"defect": "C on N's site", "site": ["N", "4i", 0.3799, 0, 0.1098]}, "method": {"name": "r²SCAN supercell at one k-point, searched from several starting structures in PBEsol, corrected for its size, and set against HSE06's band edges", "program": "VASP 6.6.1, with our DFT code for the band edges and the permittivity, and pydefect 0.10.1 for the correction", "known_error": "Twenty-four acceptors' levels were 0.26 eV from measured ones on average, and mostly too deep; formation energies were 0.5 eV off for Schottky and Frenkel pairs, nearly all in halides, and a like calculation of neutral oxygen vacancies was 0.8 eV off."}, "notes": ["N₂ is taken as no richer than at 1000 K and 1 bar, and all else is at 0 K.", "The remaining notes are on the crystal's structure and ground state.", "The gap in r²SCAN is typically 20 to 30% too narrow, by our tests."], "caution": "Some of these results are doubtful; see the notes after them.", "structure": {"cell": {"a": 10.579, "b": 3.201, "c": 5.631, "beta": 105.48}, "sites": [["Hf", "2a", 0, 0, 0], ["Hf", "4i", 0.2272, 0, 0.7262], ["N", "4i", 0.1547, 0, 0.3401], ["N", "4i", 0.3799, 0, 0.1098]], "relaxed_in": "r²SCAN", "starting_structure": "a calculated one from the Open Quantum Materials Database"}, "values": {"host_band_gap_eV": 1.89, "stable_charges": null, "transition_levels": [{"charges": "+3/+1", "above_valence_band_eV": null, "below_conduction_band_eV": null}, {"charges": "+1/0", "above_valence_band_eV": null, "below_conduction_band_eV": null}, {"charges": "0/-1", "above_valence_band_eV": null, "below_conduction_band_eV": null}], "formation_energy_with_fermi_level_at_valence_band_top_eV": {"+3": 0.9, "+2": 1.68, "+1": null, "0": null, "-1": 3.09}, "formation_energy_with_fermi_level_in_mid_gap_eV": 2.14, "growth_for_these_energies": {"favours_the_defect": "most", "chemical_potentials_from_elements_at_0_K_eV": {"C": 0.0, "N": -1.49}, "in_equilibrium_with": ["elemental C", "solid Hf₂CN from our own calculations"]}, "unpaired_electrons": {"+3": 0, "+1": 0, "0": 1, "-1": 0}}, "ground_state": {"method": "r²SCAN", "program": "our DFT code", "energy_above_hull_meV_per_atom": 0, "magnetic_order": "none"}, "notes_on_the_results": {"notes": ["Charges from +3 to −1 were calculated, in a supercell of 63 atoms whose images lie 9.6 Å apart. There, at one mean-value k-point, away from Γ, VASP relaxed 16 defect structures with PBEsol, and then, with r²SCAN, the best at each charge that the defect held. A relaxation stops, often at its first step in the second functional, once it is predicted to gain under 4 meV more in the first or 8 meV in the second, and that gain is counted. One that runs out of steps may have up to 50 meV left. The size correction (after Kumagai and Oba) uses a static permittivity of 31 to 64 by axis. Of two sites it is on the one that is lowest at a charge of −1, by 0.65 eV in PBEsol. Its other charges were started only there, and on another site its levels may differ.", "Aligned by the mean electrostatic potential, HSE06's valence-band top lies 0.43 eV below r²SCAN's, and its conduction-band bottom 0.12 eV above r²SCAN's, whose gap is 1.33 eV with the supercell's settings. These values leave out spin–orbit coupling, which hardly changes the ground state's gap. Unless it is said below, a deep level stays put while those edges move, so its depth changes by that edge's shift.", "At a charge of −1, it has 5 Hf at 2.20 to 2.30 Å, where N had 5 Hf at 2.23 to 2.33 Å. At a charge of 0, with one unpaired electron and 38% of the atoms' spin on one C, it has 5 Hf at 2.24 to 2.38 Å, where N had 5 Hf at 2.23 to 2.33 Å. At a charge of +3, it has 1 N at 1.35 Å and 2 Hf at 2.19 to 2.26 Å, where N had 5 Hf at 2.23 to 2.33 Å (of which 3 Hf are now 2.48 to 2.89 Å away), and lies 0.8 Å off the site, and one N atom has moved 0.9 Å towards the defect's site.", "At a charge of 0 the defect can capture an electron from the conduction-band bottom, which frees 1.16 eV. Its luminescence isn't settled, since its level (0/−1) turns on whether one of its orbitals moves with a band edge, which is in doubt, so these numbers are only for information. The atoms then move, by 1.7 amu^½ Å in mass-weighted distance, and give 0.44 eV to phonons, so the emission peaks at 0.72 eV. Of that relaxation, 0.17 eV is the correction for the cell's size, mostly for the ions' polarisation beyond it. The motion and its forces are only those within the cell. By the forces that set off that motion, the phonons' mean energy is 49 meV, and so the Huang–Rhys factor is 9.0. That makes the band 0.34 eV wide at half its height in the cold, and 0.40 eV at 300 K. The two states' parabolas cross 0.30 eV up, which is the classical barrier to capture without light. Any error in HSE06's gap passes into these energies.", "The closed shell at a charge of +1 came out unstable beside a stable open one, from whose structure it wasn't started. So a lower form or spin of it may have been missed, and its energy and levels aren't settled.", "These numbers aren't settled, and are only for information. The charges that came out stable are +3, 0 and −1. With the Fermi level at the valence-band top, the formation energy came out at 2.72 eV at a charge of +1 and 2.36 eV at 0. Counted from the valence-band top, the runs put the level (+3/0) at 0.49 eV and the level (0/−1) at 0.73 eV.", "The energy at a charge of 0 and the levels beside it aren't settled, since they turn on whether one of its orbitals shifts with a band edge from r²SCAN to HSE06. Its structure at a charge of +1 isn't described here, and may differ by bonds that are broken or made. Only the nearest neighbours are listed, so longer bonds may be left out."]}, "run_times": {"this_property": ["Our DFT code, r²SCAN single point (7 atoms, 108 k-points): 7 s on 4 vCPUs (Intel Xeon).", "Our DFT code, HSE06 single point with band energies (7 atoms, 196 k-points, bands at 4 k-points): 2.3 min on 16 vCPUs (Intel Xeon).", "Our DFT code, r²SCAN single point with band energies (7 atoms, 225 k-points, bands at 4 k-points): 10 s on 4 vCPUs (Intel Xeon).", "Our DFT code, r²SCAN DFPT Γ-point phonons, permittivity and Born charges with their ground state (7 atoms, 240 k-points, further k-points of its own for the field's response): 59 s on 16 vCPUs (AMD EPYC).", "pydefect, finite-size charge corrections, 20 runs: 2 to 5 s each on 4 vCPUs (Intel Xeon), summing to 63 s.", "Its runs, timed or not, include those on the perfect crystal, and any on an element, but not those behind its hull of competing phases."]}}